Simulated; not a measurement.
{"formula": "FeNi3Pd4", "space_group": "C2/m", "property": "magnetocrystalline anisotropy and orbital moments", "method": {"name": "r²SCAN with spin–orbit coupling, in the projected form, by second variation, summed by tetrahedra", "program": "dft", "known_error": "On 20 ferromagnetic metals in our tests, given their measured structures and orders, it had the measured easy direction for 16 and the anisotropy constant within a factor of two for 10, but another order can reverse its sign. r²SCAN has no unique form for spins that can tilt. On 60 random magnets with small cells, in the DFT code but with smearing, older PAW data and coarser k-meshes, the spin–orbit part in its multicollinear form, which we trust less, differed from the projected form's by a median of 21%, and had the other sign for 6. In the projected form, second variation came within 10% of self-consistent runs for 56 of the 58 of those that had both."}, "notes": ["The anisotropy field is 2K/M, the magnetic hardness is √(K/μ₀M²), and the bound on the energy product is for a coercivity as large as that field.", "The anisotropy is for 0 K, and includes the dipolar energy. We haven't tested the orbital moments against measurements.", "An element's sites are numbered as they come in the structure.", "The remaining notes are on the crystal's structure and ground state.", "r²SCAN puts the magnetic metals Cr, Fe and Co too low in energy beside many of their compounds, so one that has been made can seem unstable, most of all where that element is among its competing phases.", "r²SCAN can give a metal moments that are too large, or that the real one lacks, and can choose the wrong order."], "structure": {"cell": {"a": 8.157, "b": 3.818, "c": 7.629, "beta": 117.99}, "sites": [["Fe", "2a", 0, 0, 0], ["Ni", "2c", 0, 0, 0.5], ["Ni", "4i", 0.4987, 0, 0.7491], ["Pd", "4i", 0.2492, 0, 0.875], ["Pd", "4i", 0.2491, 0, 0.3755]], "relaxed_in": "r²SCAN", "starting_structure": "a calculated one from the Alexandria database"}, "values": {"anisotropy_constant_MJ_per_m3": 0.22, "anisotropy_energy_meV_per_magnetic_atom": 0.036, "easy_axis": "[1 0 0.92]", "hard_axis": "[−0.62 0 1]", "direction_is_clear_of_the_k_point_error": true, "anisotropy_field_T": 0.69, "magnetic_hardness_parameter": 0.65, "bound_on_the_energy_product_kJ_per_m3": 129, "spin_magnetisation_T": 0.8, "orbital_moments_μB": {"spins along [1 0 0.92]": {"Fe": 0.057, "Ni1": 0.068, "Ni2": 0.077, "Pd1": 0.029, "Pd2": 0.031}, "spins along b": {"Fe": 0.057, "Ni1": 0.072, "Ni2": 0.075, "Pd1": 0.029, "Pd2": 0.032}}}, "ground_state": {"method": "r²SCAN", "program": "dft", "energy_above_hull_meV_per_atom": 68, "magnetic_order": "ferromagnetic"}, "notes_on_the_results": {"notes": ["Spin–orbit coupling is added to the collinear state by second variation. In r²SCAN the spin moments within atomic spheres are Fe 3.42, Ni1 0.92, Ni2 0.96, Pd1 0.34, Pd2 0.35 μB. The magnetic atoms are taken to be those of Fe, Ni1 and Ni2.", "The easiest direction is [1 0 0.92]. Spins along b cost 0.0359 meV per magnetic atom more, and along [−0.62 0 1], the hardest, 0.0630. The barrier between the first two is K = 0.219 MJ/m³, to within about 0.037 from the k-points and how they are summed.", "In meV per magnetic atom, the energy along b less that along [1 0 0.92] is made of +0.050 from spin–orbit coupling in second variation with smearing, −0.006 from removing the smearing and −0.008 from the dipolar fields between the atoms (without a sample's shape). Half the change in each element's spin–orbit energy is Fe −0.038, Ni +0.093, Pd −0.007. That splits what two elements cause together equally between them, and would add up to the first part if second order were exact.", "Orbital moments are means over a site's atoms, projected on orthogonalised (Löwdin) atomic orbitals, in second variation, and positive where parallel to the atom's spin.", "The dipolar part is summed over the spin density of the run without spin–orbit coupling. It leaves out each atom's field on itself, taking an atom to be all the points that lie nearest to it. With touching spheres as the atoms, it would be −0.007 meV per magnetic atom, in place of −0.008.", "In its projected form, r²SCAN sees the spin density only along the direction that is being tested, so a tilt of the spins away from that direction has no exchange field.", "The finest k-mesh has 3,600 points. The directions' energies are summed on it by tetrahedra, which have no smearing but converge more slowly with the k-mesh. The density, the spin and orbital moments and the elements' shares have a Gaussian smearing of 0.1 eV. The PAW data and the cutoff, of 561 eV, are the defaults of the DFT code."]}, "run_times": {"this_property": ["r²SCAN single point (8 atoms, 450 k-points, spin-polarised): 46 s on 8 vCPUs (Intel Xeon).", "NumPy and SciPy, dipolar sum over the spin density: 2 s on 8 vCPUs (Intel Xeon).", "r²SCAN single point with force-theorem magnetic anisotropy, continued from the converged state (8 atoms, 450 k-points, 3,600-point k-mesh for the non-self-consistent bands, spin-polarised): 6.2 min on 8 vCPUs (Intel Xeon).", "Together these used 56 vCPU-minutes."]}}